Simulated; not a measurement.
{"formula": "HgZnGeS4", "space_group": "I-4", "property": "orbital make-up of the electronic states", "method": {"name": "r²SCAN, with Löwdin's projections of the states", "program": "our DFT code", "known_error": "In our tests on 61 crystals, our DFT code and VASP agreed within 0.05 eV on a centre and 1 point on a share nine times in ten, but another choice of orbitals often changes a share by 10 to 60% of itself, and typically moves a centre by 0.1 eV, or by 0.3 for an early metal's d and 0.7 for a metal's p."}, "notes": ["Our DFT code projects the states on free atoms' orbitals, made orthogonal by Löwdin's method, and our own script averages over energy, so counts and shares are approximate.", "A shell's centre is the mean energy of the middle 80% of its filled states, over all its element's atoms, and its marks are the means around their 10% and 90% points. Its count includes its share of the bonds, so a formally empty shell has one too.", "In our tests against measurement (in arXiv:1505.05245 and arXiv:2007.11150), r²SCAN put the d states of Zn and Cd 1.6 to 3.2 eV too high.", "Energies are from the valence-band top, and states are counted down to −17 eV. A shell may have gaps between its marks, so its centre is a mean and needn't be a level. Weight in a distant band can pull a mark far out, and the centre too.", "The shares of the highest filled and the lowest empty state are means over any states that are degenerate with them. Those within 0.3 eV can differ, since a flatter band nearby can outweigh that state.", "These states are calculated without spin–orbit coupling, which would split Hg 5d.", "The remaining notes are on the crystal's structure and ground state.", "The gap in r²SCAN is typically 20 to 30% too narrow, by our tests."], "caution": "Some of these results are doubtful; see the notes after them.", "structure": {"cell": {"a": 5.252, "c": 11.426}, "sites": [["Hg", "2a", 0, 0, 0], ["Zn", "2c", 0, 0.5, 0.25], ["Ge", "2d", 0, 0.5, 0.75], ["S", "8g", 0.2136, 0.2346, 0.6327]], "relaxed_in": "r²SCAN", "starting_structure": "a calculated one, made by putting other elements into a structure from the Materials Project or the Crystallography Open Database and relaxing it with the learned potential PET-OMat"}, "values": {"filled_shells": {"Hg 5d": {"electrons_per_atom": 9.9, "centre_eV": -6.34, "lower_mark_eV": -6.8, "upper_mark_eV": -4.6}, "Zn 3d": {"electrons_per_atom": 10.0, "centre_eV": -6.32, "lower_mark_eV": -6.6, "upper_mark_eV": -5.6}, "Ge 4s": {"electrons_per_atom": 1.2, "centre_eV": -10.32, "lower_mark_eV": -14.2, "upper_mark_eV": -6.4}, "Ge 4p": {"electrons_per_atom": 2.2, "centre_eV": null, "lower_mark_eV": null, "upper_mark_eV": -2.7}, "S 3p": {"electrons_per_atom": 4.8, "centre_eV": -2.57, "lower_mark_eV": -6.2, "upper_mark_eV": -0.6}}, "shares_within_0.3_eV_of_the_valence_band_top_percent": {"S 3p": 91, "Hg 5d": 4, "Zn 3d": 1, "the rest": 3}, "shares_within_0.3_eV_of_the_conduction_band_bottom_percent": {"S 3p": 34, "Ge 4s": 15, "the rest": 50}, "shares_of_the_highest_filled_state_percent": {"S 3p": 92, "Hg 5d": 4, "Zn 3d": 1, "the rest": 3}, "shares_of_the_lowest_empty_state_percent": {"S 3p": 29, "Ge 4s": 15, "the rest": 55}}, "ground_state": {"method": "r²SCAN", "program": "our DFT code", "energy_above_hull_meV_per_atom": 30, "magnetic_order": "none"}, "notes_on_the_results": {"notes": ["Part of Ge 4p lies far down, among the s bands, which pull its lower mark down to −12.9 eV, and can pull its centre too, which comes out at −6.53 eV, so neither is given as a value.", "The rest of the states lies in shells that aren't named, such as most elements' outer s, or in no orbital, as between the atoms. At the conduction-band bottom it is so large that the named shells are a poor description. Most metals' empty p shells aren't projected on, so their neighbours' counts and shares take in part of that weight."]}, "run_times": {"this_property": ["Our DFT code, r²SCAN single point with density of states (7 atoms, 6×6×6 k-mesh, 12×12×12 k-mesh for the density of states): 11 s on 16 vCPUs (AMD EPYC)."]}}